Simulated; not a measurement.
{"formula": "ZrGeMoO6", "space_group": "P4_2nm", "property": "lattice thermal conductivity", "of": {"temperature_K": 300}, "method": {"name": "harmonic phonons by finite displacements in r²SCAN+U", "program": "Our DFT code for the forces and phonopy 4.13 for the interpolation, with our own scripts for the force constants and sums", "known_error": "In our tests of r²SCAN, 11 of 136 crystals with a measured structure had an imaginary mode, and in 7 crystals whose lowest mode was at 20i to 73i cm⁻¹, VASP's lay within 9 cm⁻¹ of it."}, "notes": ["The remaining notes are on the crystal's structure and ground state.", "The gap in r²SCAN+U may be too narrow, but a U on Mo or W can also open a gap in a crystal that is really a metal.", "r²SCAN+U can choose the wrong magnetic order, or give one to a crystal that really has none."], "caution": "Some of these results are doubtful; see the notes after them.", "structure": {"cell": {"a": 4.662, "c": 9.286}, "sites": [["Zr", "2a", 0, 0, 0], ["Ge", "2a", 0, 0, 0.3377], ["Mo", "2a", 0, 0, 0.6719], ["O", "4c", 0.1856, 0.1856, 0.4945], ["O", "4c", 0.1943, 0.1943, 0.1827], ["O", "4c", 0.2125, 0.2125, 0.8356]], "relaxed_in": "r²SCAN+U (U = 2.7 eV on Mo)", "starting_structure": "a calculated one from the Alexandria database"}, "values": {"conductivity_W_per_m_K": null}, "ground_state": {"method": "r²SCAN+U", "program": "our DFT code", "energy_above_hull_meV_per_atom": 95, "magnetic_order": "antiferromagnetic"}, "notes_on_the_results": {"notes": ["No conductivity was calculated, since the Boltzmann equation needs every phonon to be real.", "There are imaginary modes at 6 of the 6 wavevectors that were calculated. The lowest calculated mode is 653i cm⁻¹ at Γ. It has 93% of its kinetic energy on O. O moves furthest. So the crystal, as calculated, would distort at 0 K.", "With a Hubbard U, so large an imaginary mode probably means that the electrons' calculated state is itself unstable, or nearly so, to an order of charges or orbitals that its cell or symmetry leaves out. It then doesn't show that the real crystal distorts. So none of its frequencies counts as a value."]}, "run_times": {"this_property": ["Our DFT code, r²SCAN+U single point, 74 runs (spin-polarised): from 17 s (36 atoms, 64 k-points) to 5.4 min (72 atoms, 32 k-points) on 16 vCPUs, summing to 2.3 h.", "Our DFT code, PBEsol+U single point, 2 runs (36 atoms, 32 k-points, spin-polarised): 23 to 29 s each on 4 vCPUs.", "Our DFT code, PBEsol+U single point (36 atoms, 100 k-points, spin-polarised): 19 s on 16 vCPUs (AMD EPYC).", "Our DFT code, PBEsol+U search for the lowest filling of the orbitals (36 atoms, 9 k-points, spin-polarised, light settings): 90 s on 4 vCPUs (AMD EPYC).", "Our DFT code, PBEsol+U relaxation (36 atoms, 32 k-points, spin-polarised, 6 steps): 23 s on 16 vCPUs (AMD EPYC).", "Our DFT code, PBEsol+U single point with band energies, 3 runs (36 atoms, 100 k-points, spin-polarised): from 27 s (bands at 14 k-points) to 40 s (bands at 41 k-points) on 16 vCPUs (AMD EPYC), summing to 1.8 min.", "Our DFT code, PBEsol+U DFPT permittivity and Born charges with their ground state (36 atoms, 32 k-points, 64-point k-mesh for the field's response in a reduced basis, spin-polarised): 6.2 min on 16 vCPUs (AMD EPYC).", "phonopy, phonon spectrum and thermal properties from given force constants (18 atoms): 3 s on 4 vCPUs (AMD EPYC).", "phonopy, phonon density of states from given force constants (18 atoms): 2 s on 4 vCPUs (AMD EPYC).", "Together these used 38 vCPU-hours."]}}